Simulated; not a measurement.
{"formula": "Y3BSe2", "space_group": "Fddd", "property": "orbital make-up of the electronic states", "method": {"name": "r²SCAN, with Löwdin's projections of the states", "program": "our DFT code", "known_error": "In our tests on 61 crystals, our DFT code and VASP agreed within 0.05 eV on a centre and 1 point on a share nine times in ten, but another choice of orbitals often changes a share by 10 to 60% of itself, and typically moves a centre by 0.1 eV, or by 0.3 for an early metal's d and 0.7 for a metal's p."}, "notes": ["Our DFT code projects the states on free atoms' orbitals, made orthogonal by Löwdin's method, and our own script averages over energy, so counts and shares are approximate.", "A shell's centre is the mean energy of the middle 80% of its filled states, over all its element's atoms, and its marks are the means around their 10% and 90% points. Its count includes its share of the bonds, so a formally empty shell has one too.", "Energies are from the Fermi level, and states are counted down to −17 eV. A shell may have gaps between its marks, so its centre is a mean and needn't be a level. Weight in a distant band can pull a mark far out, and the centre too.", "Densities of states are of both spins, and are converged to about 5%, except beside narrow peaks and in dips. Those at the Fermi level are averaged over about 0.1 eV, so beside a steep edge they take in its tail.", "The rest of the states lies in shells that aren't named, such as most elements' outer s, or in no orbital, as between the atoms. Most metals' empty p shells aren't projected on, so their neighbours' counts and shares take in part of that weight.", "The d shell of Y is wide enough to take in part of the neighbours' states, so its weight in the filled states and at the Fermi level can be too high.", "These states are calculated without spin–orbit coupling, which would split Se 4p."], "caution": "Some of these results are doubtful; see the notes after them.", "structure": {"origin_choice": 2, "cell": {"a": 8.081, "b": 11.339, "c": 23.801}, "sites": [["Y", "16e", 0.3411, 0.125, 0.125], ["Y", "32h", 0.1098, 0.3593, 0.2147], ["B", "16g", 0.125, 0.125, 0.0412], ["Se", "16g", 0.125, 0.125, 0.3786], ["Se", "16g", 0.125, 0.125, 0.5453]], "relaxed_in": "r²SCAN", "starting_structure": "a calculated one from the Alexandria database"}, "values": {"filled_shells": {"Y 4d": {"electrons_per_atom": 1.9, "centre_eV": null, "lower_mark_eV": null, "upper_mark_eV": -0.2}, "B 2p": {"electrons_per_atom": 2.7, "centre_eV": -0.57, "lower_mark_eV": -1.5, "upper_mark_eV": -0.1}, "Se 4p": {"electrons_per_atom": 4.7, "centre_eV": -3.8, "lower_mark_eV": -4.9, "upper_mark_eV": -2.7}}, "states_at_the_fermi_level_per_eV_per_atom": 0.16, "mean_states_per_eV_per_atom_in_ranges_from_the_fermi_level": {"−1.5 to 0 eV": 0.67, "−0.3 to 0 eV": 0.86, "0 to 0.3 eV": 0.064, "0 to 1.5 eV": 0.21}, "shares_at_the_fermi_level_percent": {"B 2p": 49, "Y 4d": 43, "Se 4p": 4, "the rest": 4}, "states_at_the_fermi_level_per_eV_per_atom_of_its_element": {"Y 4d": 0.14, "B 2p": 0.47, "Se 4p": 0.019}}, "ground_state": {"method": "r²SCAN", "program": "our DFT code", "energy_above_hull_meV_per_atom": 15, "magnetic_order": "none"}, "notes_on_the_results": {"notes": ["Part of Y 4d lies far down, among the s bands, which pull its lower mark down to −7.9 eV, and can pull its centre too, which comes out at −2.48 eV, so neither is given as a value.", "Averaged over about 0.1 eV, the curve that gives the ranges' means has 0.403 at its own Fermi level, so the figures at the Fermi level depend much on how the states are smeared and sampled.", "Within 1.5 eV of the Fermi level the density of states, per eV and atom and averaged over about 0.1 eV, is highest (1.04) at −0.50 eV. It stays above half of that from −1.13 to −0.03 eV. Unaveraged, it is under 0.002, as in a gap or a very light band, from about −2.51 to −1.31 eV.", "The remaining notes are on the crystal's structure and ground state.", "The ground state's bands, in r²SCAN, touch or overlap only slightly, and that functional can close a real gap."]}, "run_times": {"this_property": ["Our DFT code, r²SCAN single point with density of states (24 atoms, 6×6×6 k-mesh, 11×11×11 k-mesh for the density of states): 5.1 min on 16 vCPUs (Intel Xeon)."]}}